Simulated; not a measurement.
{"property": "capture of carriers at a defect's level", "host": "β-Ga₂O₃", "formula": "Ga2O3", "space_group": "C2/m", "defect": "Sr on a site of Ga", "symbol": "Sr_Ga", "level": "(+2/+1)", "lies_on": "site 2 of Ga's 2 kinds (6 O at a mean 2.00 Å in the crystal)", "series": ["Capture at the levels of Sr_Ga in β-Ga₂O₃", "Capture at the (+2/+1) level of Sr_Ga in β-Ga₂O₃, alone and with a neighbouring defect", "Capture at the (+2/+1) level of defects on a site of Ga in β-Ga₂O₃", "Capture at the (+2/+1) level of Sr on a cation's site, in several hosts"], "method": "Every value is calculated by DFT, and not measured, in our plane-wave PAW DFT code. Each is under its method's name: the screened hybrid HSE06; DD-r²SCAN, which is r²SCAN with a share of 1/ε∞ = 0.265 of unscreened exact exchange; the middle-range hybrid HISS; or plain r²SCAN, whose gap is too narrow. The cell has 170 sites, on r²SCAN's lattice, with one mean-value k-point and smooth cutoffs centred on 510 eV (HSE06 and HISS) and 540 eV (DD-r²SCAN and r²SCAN). Each charge's start came from a search of many sites, shapes and spins in r²SCAN and HSE06. HSE06 relaxed those starts. To find two states that a downhill path joins, one charge's structure is then given the other charge and relaxed. Each method relaxed both states at those spins, and followed each along the line through the minima, with closed shells kept unpolarised. Lower electronic states were searched for at both minima's structures, and not at the other points. The points take a looser SCF tolerance than the default, which moved a test's energy by under 0.2 meV. Where the carrier leaves its orbital on the defect, the difference of the two curves is extended as a straight line. Levels have Kumagai and Oba's correction (Phys. Rev. B 89, 195205), and count from that method's own band edges. The ions beyond the cell are added, as a second vibration that a point charge displaces, to the relaxation energies, Huang–Rhys factors, light, barriers and cross-sections. Cross-sections follow Alkauskas, Yan and Van de Walle (Phys. Rev. B 90, 075202), on each method's anharmonic curves. All take HSE06's electron–phonon coupling with the bands within 26 meV of the edge, uncorrected for the cell's charge, and a point charge's Sommerfeld factor at HSE06's harmonic mean mass. That analysis is by our own code. There is no spin–orbit coupling, dispersion term, vibrational entropy or narrowing of the gap by vibrations.", "lab_check": {"result": "This kind missed most of the marks that were set before it was compared with measurements. Only its levels passed. The figures are HSE06's, mostly for Si, Ge and GaN, and no gate oxide or silicon nitride was checked.", "levels": "Passed in HSE06 and DD-r²SCAN, and missed in the other two. 55 of 57 were found, and missed by 0.13 eV on average (10% of the gap), and by up to 0.67. DD-r²SCAN's missed by 0.13, HISS's by 0.18 and r²SCAN's by 0.28. Differences within a host missed by 0.14 eV, which is 90% of their mean size, though those over 0.2 eV had the right sign in 93% of pairs. The only three in oxides (Ga₂O₃ and ZnO) were all about 0.4 eV too shallow (34 to 71% of their depth). HSE06's gaps of GaN and AlN are 8% too narrow, and the other hybrids' 5 to 16% too wide. Oxides' gaps may be further off.", "relaxation_energies": "Missed. 20 were too large by 0.17 eV on average (53% of the measured mean), as an offset and not a factor, and the other hybrids' were larger still. In GaN about 0.07 eV of that comes from how the measured ones are defined. Changes within a host were good to 28%, and those over 0.1 eV had the right sign in 96% of pairs. Ten phonon energies were 37% too low, largely as they leave out the ions beyond the cell.", "light": "Missed. All 16 energies were too low, by 0.45 eV on average (17%; DD-r²SCAN's missed by 12% and HISS's by 11%) and by up to 1.3 in ZnO, though changes over 0.2 eV within a host all had the right sign. Ten widths in GaN were within 11% on average, but their order was unreliable.", "cross_sections": "Missed badly. 30 of 44 got a value. The 16 that release under three times their relaxation energy were off by a median factor of 10, and by up to 10⁵. The other 14 were off by a median factor of about 6,000, and by up to 10¹⁰ or more, nearly all too low, as were all 7 at attractive centres.", "barriers": "Missed. The cross-sections' own had a value for only 11, which missed by 0.02 eV on average, or as much as their size. Of the 16 classical barriers on the curves, 8 were under 0.1 eV, and the rest were 0.12 to 2.3 eV. So a high barrier or a small cross-section here doesn't show that the real capture is slow."}, "known_error": "A random sample, of 69 levels of 25 defects, was repeated in HSE06 in a cell about twice as large, at one k-point. In gaps over 2 eV the levels moved by 0.3% of the gap on average, the relaxation energies by 1.5% of their mean and the barriers by 5% of theirs. In narrower gaps those were 1.3%, 7% and 27%, the last mostly in a few cases. Cross-sections typically moved under twofold, but at worst by over 10⁵ (in Ge). By the later, fuller set of those repeats, about one in nine distances between the minima, and one in seven Huang–Rhys factors, moved by 10% or more. Searching 26 crossings in all coordinates changed their barriers by about 20% of their mean, and lowered 5 by over 0.1 eV. In a small cell, VASP's HSE06 repeated 172 sums of the two relaxation energies to 0.3% of their mean in the wider gaps, and to 0.5% in the narrower. In one more it ended in another electronic state, and was 55% higher. A barrier that rests on an extended curve is rough. Searching 47 defects again, with three times the random moves, found a state that was over 0.1 eV lower at 5 of their 154 stable charges (3%), all in oxides.", "definitions": "Q is the mass-weighted distance along the straight line from the higher charge's minimum (x = 0) to the lower's (x = 1). A charge's relaxation energy is its energy at the other's structure above its own minimum. Its phonon energy is from the cell's curvature along Q about that minimum, and its Huang–Rhys factor counts the phonons in its relaxation. A barrier on the curves is the least classical energy at which the two states meet, with the carrier at its band's edge. Tunnelling or a crossing off the line can make a real activation energy far lower, and a repulsive centre's field adds to it. Marcus's is (released − λ)²/4λ, for the mean relaxation energy λ, where the two are within twofold. A capture is inverted if it releases more than the final charge's relaxation energy. Light's energies are vertical ones, between the level and that band's edge. They're given where they lie in the gap and both charges keep the carrier on the defect, and don't show that it glows. A width is at half height, for a Gaussian. It takes one vibration along the line for all those in the cell, and so is narrower than they would give wherever soft and stiff ones both take part. A cross-section is for direct capture by many phonons alone, into one final structure, and is the coefficient over √(3kT/m), with the density-of-states mass. It leaves out capture through excited or hydrogen-like states, other vibrations, Auger capture and light, so a real one can be far larger. The carrier is taken to be in its band, though many oxides trap holes by themselves. A host's atom between the sites, with an empty site beside it, has sometimes just swung aside by about 1 Å, with its bonds whole. A small v is a vacancy.", "notes_with_values_in_HSE06_unless_they_name_another_method": ["In this host HSE06 traps a hole with no defect, about 0.24 eV from its band's edge. So a defect binds one only by as much as its level is deeper than that.", "Some of these results are doubtful; see the notes after them."], "band_gap_eV": {"HSE06": 4.21, "DD-r²SCAN": 5.54, "HISS": 5.39, "r²SCAN": 3.02}, "level_above_valence_band_eV": {"HSE06": 0.38, "DD-r²SCAN": 0.92, "HISS": 0.69, "r²SCAN": -0.25}, "distance_between_the_minima_u½Å": {"HSE06": 2.45, "DD-r²SCAN": 2.56, "HISS": 2.64, "r²SCAN": 2.0}, "longest_move_of_an_atom_Å": {"HSE06": 0.25, "DD-r²SCAN": 0.21, "HISS": 0.19, "r²SCAN": 0.2}, "part_of_each_relaxation_energy_from_ions_beyond_the_cell_eV": 0.3, "states": [{"charge": 2, "net_spin_μB": 1, "structure_in_HSE06": "One Sr lies 0.38 Å from a 6-fold site of Ga, with 7 O at 2.33 to 2.76 Å.", "relaxation_is_a_rough_one_from_an_extended_curve_in": "HSE06 and r²SCAN", "relaxation_energy_eV": {"HSE06": 1.04, "DD-r²SCAN": 1.15, "HISS": 1.23, "r²SCAN": 0.56}, "phonon_energy_meV": {"HSE06": 37, "DD-r²SCAN": 34, "HISS": 33, "r²SCAN": 28}, "Huang_Rhys_factor": {"HSE06": 24.0, "DD-r²SCAN": 29.0, "HISS": 32.0, "r²SCAN": 13.0}}, {"charge": 1, "net_spin_μB": 2, "structure_in_HSE06": "One Sr lies 0.34 Å from a 6-fold site of Ga, with 7 O at 2.25 to 2.87 Å.", "relaxation_energy_eV": {"HSE06": 1.39, "DD-r²SCAN": 1.39, "HISS": 1.45, "r²SCAN": 0.72}, "phonon_energy_meV": {"HSE06": 37, "DD-r²SCAN": 39, "HISS": 39, "r²SCAN": 38}, "Huang_Rhys_factor": {"HSE06": 33.0, "DD-r²SCAN": 32.0, "HISS": 33.0, "r²SCAN": 15.0}}], "electron_capture": {"reaction": "Sr_Ga(+2) + e⁻ → Sr_Ga(+1)", "centre": "attractive", "energy_released_eV": {"HSE06": 3.83, "DD-r²SCAN": 4.62, "HISS": 4.7, "r²SCAN": 3.27}, "barrier_rests_on_an_extended_curve_in": "HSE06, DD-r²SCAN, HISS and r²SCAN", "barrier_on_the_curves_eV": {"HSE06": "0.6 to 1.7, by whether the extension is straight or follows the carrier's eigenvalue, whose 0.6 is usually the nearer", "r²SCAN": "0.8 to over 2.5, by whether the extension is straight or follows the carrier's eigenvalue, whose 0.8 is usually the nearer"}, "Marcus's_barrier_eV": {"HSE06": 1.41, "DD-r²SCAN": 2.2, "HISS": 2.11, "r²SCAN": "over 2.5"}, "emitted_light_eV": {"HSE06": 2.44, "DD-r²SCAN": 3.23, "HISS": 3.25, "r²SCAN": 2.55}, "its_width_at_0_K_eV": {"DD-r²SCAN": 0.6, "HISS": 0.61, "r²SCAN": 0.41}, "no_cross_section": "No usable electron–phonon coupling was obtained."}, "hole_capture": {"reaction": "Sr_Ga(+1) + h⁺ → Sr_Ga(+2)", "centre": "repulsive", "energy_released_eV": {"HSE06": 0.38, "DD-r²SCAN": 0.92, "HISS": 0.69, "r²SCAN": -0.25}, "barrier_rests_on_an_extended_curve_in": "r²SCAN", "barrier_on_the_curves_eV": {"DD-r²SCAN": 0.02, "HISS": 0.07}, "Marcus's_barrier_eV": {"HSE06": 0.14, "DD-r²SCAN": 0.02, "HISS": 0.08, "r²SCAN": 0.31}, "absorbed_light_that_frees_the_carrier_eV": {"HSE06": 1.77, "DD-r²SCAN": 2.31, "HISS": 2.14, "r²SCAN": 0.47}, "no_cross_section": "No usable electron–phonon coupling was obtained."}, "agreement_between_methods": {"the_level_lies": {"in the gap's lower half": "HSE06, DD-r²SCAN and HISS", "outside the gap": "r²SCAN"}, "the_lower_barrier_on_the_curves_is": {"the hole's": "DD-r²SCAN and HISS"}, "the_electron's_capture_is": {"inverted": "HSE06, DD-r²SCAN, HISS and r²SCAN"}, "the_hole's_capture_is": {"not inverted": "HSE06, DD-r²SCAN, HISS and r²SCAN"}, "range_of_λ_among_the_hybrids_as_percent_of_its_mean": 10}, "atoms_in_HSE06": {"orbital_that_takes_the_carrier": "By Löwdin's projections at x = 0.5 and one k-point, which can make like atoms differ, it has 48% on O2 (mostly p) and 34% on O8 (mostly p), and 4% on the half of the atoms that is furthest from the defect.", "bonds_and_near_distances_that_change_most_Å_from_+2_to_+1": ["O2–O8 2.27 → 2.77", "O8–Ga4 2.069 → 1.954", "O7–Sr1 2.760 → 2.866", "O2–Sr1 2.344 → 2.250", "Ga1–O2 1.874 → 1.784", "Ga2–O2 1.870 → 1.783", "Ga3–O8 1.918 → 1.843"], "columns": "atom | place at x = 0, in Å from the defect's middle | move to x = 1, in Å | moments at x = 0 and 1, in μB | Bader charges likewise", "nearest_atoms": ["Sr1 | 0.00 0.00 0.00 | -0.06 0.00 0.04 | 0.04 0.04 | 1.61 1.61", "O1 | 2.03 0.00 1.14 | -0.01 0.00 0.01 | 0.00 0.00 | -1.36 -1.37", "O2 | -2.33 0.00 0.26 | 0.02 0.00 -0.25 | -0.50 0.00 | -1.02 -1.37", "O3 | 0.60 2.02 -1.11 | -0.03 -0.02 0.00 | 0.57 0.61 | -0.98 -0.94", "O4 | 0.62 -2.02 -1.11 | -0.02 0.02 0.00 | 0.53 0.57 | -1.00 -0.97", "O5 | -0.20 -1.69 1.74 | -0.02 -0.01 0.04 | 0.01 0.01 | -1.34 -1.35", "O6 | -0.21 1.70 1.75 | -0.02 0.01 0.03 | 0.01 0.01 | -1.34 -1.35", "O7 | -1.10 0.00 -2.53 | -0.01 0.00 -0.10 | 0.00 0.01 | -1.33 -1.33", "Ga1 | -3.15 -1.61 -0.24 | 0.03 0.05 -0.04 | -0.01 0.00 | 1.98 1.98", "Ga2 | -3.16 1.60 -0.23 | 0.03 -0.05 -0.04 | -0.01 0.00 | 1.98 1.98", "O8 | -2.50 0.02 2.52 | -0.04 0.00 0.25 | -0.41 0.00 | -1.07 -1.33", "Ga3 | -1.54 1.60 3.02 | -0.04 -0.04 0.03 | 0.00 0.00 | 1.98 1.98", "Ga4 | -4.57 0.01 2.45 | 0.09 0.00 0.01 | 0.00 0.00 | 2.05 2.05"]}, "curves_in_HSE06": {"columns": "x | Q in u½Å | the cell's energy in eV above its own minimum, of Sr_Ga(+2) | of Sr_Ga(+1). Brackets mark a point that the curve leaves out, as one charge's electrons are changing their state there or before it, and a dash one that wasn't obtained.", "points": ["-1.30 | -3.19 | (1.481) | (3.876)", "-1.02 | -2.51 | 1.452 | (2.658)", "-0.73 | -1.78 | 0.645 | (1.825)", "-0.40 | -0.99 | 0.177 | (1.329)", "0.00 | 0.00 | 0.000 | (1.090)", "0.25 | 0.61 | 0.056 | 0.622", "0.50 | 1.23 | 0.208 | 0.267", "0.75 | 1.84 | 0.430 | 0.065", "1.00 | 2.45 | (0.661) | 0.000", "1.37 | 3.35 | (0.829) | 0.128", "1.80 | 4.41 | – | 0.582", "2.26 | 5.54 | – | 1.379", "2.77 | 6.78 | – | 2.576"]}, "host_crystal": {"primitive_cell_Å": ["0.0000 3.0398 0.0000", "-1.3888 0.0000 5.6410", "6.1283 -1.5199 0.0022"], "supercell_matrix": [[-2, -2, -1], [-4, 1, 0], [1, -1, -2]], "nearest_image_Å": 12.6, "means_over_directions_in_r²SCAN": {"optical_permittivity": 3.78, "static_permittivity": 11.0, "mean_longitudinal_optical_phonon_meV": 80}, "masses_of_one_band_and_valley_in_HSE06": {"electron": {"density_of_states": 0.27, "harmonic_mean": 0.27}, "hole": {"density_of_states": 3.7, "harmonic_mean": 3.6}}}, "notes_on_the_results": {"notes_with_values_in_HSE06_unless_they_name_another_method": ["The search for starts, in HSE06 or r²SCAN, met a state well under its own lowest Sr_Ga(+2), at this charge or another, in which the host had rearranged further or another defect had formed. That state wasn't taken as a start.", "In the search for starts Sr_Ga(+2) had another spin within 0.1 eV, so its spin is undecided.", "Sr_Ga(+2) has opposed moments, and may be a broken-symmetry stand-in for its true spin state.", "The search for starts, in HSE06 or r²SCAN, met a state well under its own lowest Sr_Ga(+1), at this charge or another, in which the host had rearranged further or another defect had formed. That state wasn't taken as a start.", "In HSE06, DD-r²SCAN, HISS and r²SCAN Sr_Ga(+1) changes its electronic state on the way to the conduction band, probably as its remaining hole hops to the carrier's atom. Its curve is extended from before that change.", "In HSE06 the curves leave out one or more points at or between the minima, from where the energy or slope breaks from their trend, so barriers beyond that are less sure.", "In DD-r²SCAN and HISS an atom ended over 0.25 Å from its start, so the values are for another structure than HSE06's.", "In r²SCAN the level lies outside the gap, so one of the two charges would give up its carrier to a band."]}, "run_times": ["HSE06 relaxation and search for lower electronic states in our DFT code, 3 runs (170 atoms): 31 to 58 s each on one H100.", "HSE06 in our DFT code: both charges' relaxations, the points of both curves, and the searches for lower electronic states (170 atoms): 279 s on one H100.", "HSE06 relaxation of the perfect supercell, and band edges in the primitive cell, in our DFT code (170 atoms): 19 s on one H200.", "HSE06 electron–phonon couplings with the band edges in our DFT code (170 atoms): 209 s on one H100.", "DD-r²SCAN in our DFT code: both charges' relaxations, the points of both curves, and the searches for lower electronic states (170 atoms): 512 s on one H100.", "DD-r²SCAN relaxation of the perfect supercell, and band edges in the primitive cell, in our DFT code (170 atoms): 17 s on one H200.", "HISS in our DFT code: both charges' relaxations, the points of both curves, and the searches for lower electronic states (170 atoms): 509 s on one H100.", "HISS relaxation of the perfect supercell, and band edges in the primitive cell, in our DFT code (170 atoms): 51 s on one H200.", "r²SCAN in our DFT code: both charges' relaxations, the points of both curves, and the searches for lower electronic states (170 atoms): 1,522 s on 32 vCPUs (AMD EPYC 9755).", "r²SCAN relaxation of the perfect supercell, and band edges in the primitive cell, in our DFT code (170 atoms): 20 s on 32 vCPUs (AMD EPYC)."]}